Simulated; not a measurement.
{"formula": "Tl8Br3Cl4", "space_group": "C2/m", "property": "relaxed structure and formation energy", "method": {"name": "r²SCAN+rVV10", "program": "our DFT code"}, "notes": ["A learned potential took the relaxation's first steps, and DFT finished it. No distortion of lower symmetry was looked for, except any that an order of spins or orbitals brings, so the crystal may be unstable against one.", "The values with spin–orbit coupling rest on a further run, with no atom moved. All the others leave it out. In our tests on six compounds, our DFT code and VASP differed by 0.01 eV per atom on average in the coupling's effect on the formation energy.", "The hull is built from a list of measured and predicted phases of these elements, in the same method. Most of those were relaxed by a learned potential and then loosely by DFT, which in a few left the potential's cell as it was.", "Without spin–orbit coupling, which lowers free atoms of Tl, Pb, Bi and Po, the cohesive energy is too high.", "The states at the Fermi level are averaged over about 0.1 eV.", "A label such as Tl1 counts that element's sites, in the structure's order.", "The formation energy is relative to hcp Tl, solid Br₂ and Cl₂ molecules.", "Our list of phases has no other structure of this formula, so none was compared."], "values": {"formation_energy_eV_per_atom": -0.909, "energy_above_hull_meV_per_atom": 120, "cohesive_energy_eV_per_atom": 2.81, "band_gap_eV": 0.0, "states_at_fermi_level_per_eV_per_atom": 0.2, "unenhanced_sommerfeld_coefficient_mJ_per_K2_per_mol_of_atoms": 0.48, "density_g_per_cm3": 6.42, "volume_Å3_per_atom": 34.79, "magnetic_order": "none", "formation_energy_with_spin_orbit_eV_per_atom": -0.827, "band_gap_with_spin_orbit_eV": 0.0, "states_at_fermi_level_with_spin_orbit_per_eV_per_atom": 0.2, "dimensions_of_bonding": 3, "is_polar": false, "nearest_neighbours_Å": {"Tl–Cl": 3.14, "Tl–Br": 3.2}, "neighbours": {"Tl1": "3 Cl (1 at 3.14 and 2 at 3.20 Å) and 3 Br (2 at 3.20 and 1 at 3.25 Å) [TlCl₃Br₃ octahedron]", "Tl2": "2 Br at 3.20 Å and 3 Cl (2 at 3.20 and 1 at 3.27 Å) [TlBr₂Cl₃ square pyramid]", "Tl3": "2 Cl at 3.14 and 3.34 Å and 3 Br (2 at 3.20 and 1 at 3.26 Å) [TlCl₂Br₃ square pyramid]", "Tl4": "4 Cl (1 at 3.14, 2 at 3.19 and 1 at 3.23 Å) and 1 Br at 3.25 Å [TlCl₄Br square pyramid]", "Br1": "6 Tl (4 at 3.25 and 2 at 3.26 Å)", "Br2": "6 Tl at 3.20 Å", "Cl1": "6 Tl at 3.14 Å", "Cl2": "6 Tl (2 at 3.23, 2 at 3.27 and 2 at 3.34 Å)", "Cl3": "6 Tl (2 at 3.19 and 4 at 3.20 Å)"}, "lowest_mixture_of_other_formulas": [{"formula": "TlCl", "space_group": "Pm-3m", "share_of_atoms": 0.533, "formation_energy_eV_per_atom": -1.214, "structure_is_from": "the Materials Project"}, {"formula": "TlBr", "space_group": "Pm-3m", "share_of_atoms": 0.4, "formation_energy_eV_per_atom": -0.954, "structure_is_from": "the Materials Project"}, {"formula": "Tl", "share_of_atoms": 0.067}], "energy_above_that_mixture_meV_per_atom": 120}, "structure": {"cell": {"a": 12.782, "b": 12.774, "c": 8.965, "beta": 134.52}, "sites": [["Tl", "4g", 0, 0.2545, 0], ["Tl", "4h", 0, 0.2443, 0.5], ["Tl", "4i", 0.2435, 0, 0.5098], ["Tl", "4i", 0.2518, 0, 0.995], ["Br", "2a", 0, 0, 0], ["Br", "4f", 0.25, 0.25, 0.5], ["Cl", "2b", 0, 0.5, 0], ["Cl", "2d", 0, 0.5, 0.5], ["Cl", "4e", 0.25, 0.25, 0]], "relaxed_in": "r²SCAN+rVV10", "before_relaxation": {"source": "a calculated one from the Alexandria database", "space_group": "C2/m", "cell": {"a": 13.095, "b": 13.1, "c": 9.236, "beta": 134.78}, "sites": [["Tl", "4g", 0, 0.2534, 0], ["Tl", "4h", 0, 0.2485, 0.5], ["Tl", "4i", 0.2514, 0, 0.5092], ["Tl", "4i", 0.2534, 0, 0.9989], ["Br", "2a", 0, 0, 0], ["Br", "4f", 0.25, 0.25, 0.5], ["Cl", "2b", 0, 0.5, 0], ["Cl", "2d", 0, 0.5, 0.5], ["Cl", "4e", 0.25, 0.25, 0]]}}, "notes_on_the_results": {"notes": ["Through its 1 to 3 Br and 2 to 4 Cl, each Tl shares edges with 8 to 12 Tl, and corners with 6 to 9 Tl (Tl–Cl/Br–Tl 86 to 180°).", "Weak moments appear on a coarse mesh of k-points, but not on the finest."], "on_the_method": {"known_error": "On compounds with a large volume per atom in our tests, it missed measured formation enthalpies by 0.06 eV per atom and volumes by 1.7% on average. Its competing phases and elements may have used any of our builds. Put on one zero, their energies agreed within 0.13 meV per atom in nine of ten, but about one magnetic run in fifty ended in another state."}}, "run_times": {"relaxation_and_ground_state": ["The learned potential PET-MAD, first guess at the structure, which DFT may not use (15 atoms): 10 s on 4 vCPUs (AMD EPYC).", "Our DFT code, r²SCAN+rVV10 single point (15 atoms, 16 k-points, spin-polarised): 12 s on 4 vCPUs (AMD EPYC).", "Our DFT code, r²SCAN+rVV10 single point, 3 runs (15 atoms, 48 k-points, light settings): from 6 s to 9 s (spin-polarised) on 16 vCPUs (Intel Xeon), summing to 23 s.", "Our DFT code, r²SCAN+rVV10 relaxation, 3 runs (15 atoms, spin-polarised): from 39 s (4×4×4 k-mesh, 8 steps) to 73 s (192 k-points, 5 steps) on 16 vCPUs (Intel Xeon), summing to 3.0 min.", "Our DFT code, r²SCAN+rVV10 single point with band energies (15 atoms, 96 k-points, bands at 150 k-points): 31 s on 16 vCPUs (Intel Xeon).", "Our DFT code, r²SCAN+rVV10 single point with density of states (15 atoms, 48 k-points, 384-point k-mesh for the density of states): 23 s on 16 vCPUs (Intel Xeon).", "Our DFT code, r²SCAN+rVV10+SOC single point with density of states (15 atoms, 48 k-points, 384-point k-mesh for the density of states): 76 s on 16 vCPUs (Intel Xeon).", "Together these used 89 vCPU-minutes."]}}